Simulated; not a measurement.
{"formula": "Ge0.633Cr0.367Te", "space_group": "R3m", "property": "random alloy", "of": {"alloy": "Ge1-xCrxTe", "x": 0.367}, "method": {"name": "r²SCAN+rVV10 on a special quasirandom cell of 60 atoms, at 0 K and without the entropy of mixing", "program": "Our DFT code, and icet 4.0 for the arrangement", "known_error": "We have no test on such alloys, and in our tests on eight alloys of two metals, the mixing energy missed the measured or fitted one by 17 meV per atom on average, and by 48 in Cu–Au."}, "notes": ["The cell's spins were started in the ferromagnetic order that was found for CrTe. No other start was tried, so a lower state may exist, and a real alloy's spins may be disordered. The mixing energy is taken from each end member's own lowest state, which for GeTe has no moments.", "In our tests on metals, r²SCAN made strong magnets' moments 14% too large on average, and gave moments to many that have no magnetic order, which can also shift a mixing energy.", "Without a U, r²SCAN's gap in a compound with moments on an open d shell can be several times too narrow, or missing.", "The distances are means over each shared site's 6 nearest atoms."], "values": {"mixing_energy_meV_per_atom": 34.1, "interaction_parameter_eV_per_shared_site": 0.294, "formation_energy_eV_per_atom": -0.123, "net_spin_moment_μB_per_atom": 0.73, "mean_sizes_of_spin_moments_in_atomic_spheres_μB": {"Ge": 0.06, "Cr": 3.8, "Te": 0.1}, "density_g_per_cm3": 6.41, "volume_Å3_per_atom": 24.95, "volume_above_vegards_law_percent": -2.8, "mean_nearest_neighbour_distances_Å": {"Ge–Te": 2.95, "Cr–Te": 2.88}}, "structure": {"cell": {"a": 4.132, "c": 10.122}, "sites": [[{"Ge": 0.633, "Cr": 0.367}, "3a", 0, 0, 0], ["Te", "3a", 0, 0, 0.4974]], "relaxed_in": "r²SCAN+rVV10", "starting_structure": "one between the relaxed GeTe and CrTe, both begun in the structure of GeTe, which is a calculated one from the Materials Project"}, "ground_state": {"method": "r²SCAN+rVV10", "program": "our DFT code", "energy_above_hull_meV_per_atom": 140}, "repeats": [{"of": "a random alloy's supercell", "report": ["VASP and our DFT code each calculated the alloy's cell and its end members' again in r²SCAN+rVV10, with the atoms held. The cell had fewer k-points than for its values, whose error the two codes share.", "VASP's mixing energy is 0.3 meV per atom lower, and its forces on the cell differ by up to 0.01 eV/Å.", "The cell's net moment is 44.0 μB in VASP, and 44.0 in our DFT code."], "run_times": {"this_calculation": ["Our DFT code, r²SCAN+rVV10 single point (60 atoms, 36 k-points, spin-polarised): 4.4 min on 16 vCPUs (AMD EPYC).", "Our DFT code, r²SCAN+rVV10 single point (2 atoms, 17×17×17 k-mesh, spin-polarised): 11 s on 4 vCPUs (AMD EPYC).", "Our DFT code, r²SCAN+rVV10 single point (2 atoms, 9×9×9 k-mesh): 7 s on 4 vCPUs (AMD EPYC)."]}}], "notes_on_the_results": {"notes": ["The cell has no gap in r²SCAN+rVV10, so HSE06 wasn't run.", "Among measured and predicted phases the hull is of CrGeTe3 (R-3), Ge and Cr2Te3 (P-31c), and lies 106 meV per atom below the end members in this structure, from which the mixing energy is taken.", "The mixing energy takes the end members on the cell's own k-points, and would be 35.1 meV per atom with them on their usual meshes. In our tests on small cells of metals, the k-points left errors of up to 4 meV per atom in the mixing energy.", "The structure is the supercell's average, in GeTe's symmetry, and the atoms lie up to 0.15 Å from its sites. A learned potential took the relaxation's first steps, and DFT finished it.", "The formation energy is relative to diamond Ge, antiferromagnetic bcc Cr and trigonal Te."]}, "run_times": {"this_property": ["Our DFT code, r²SCAN+rVV10 single point, 2 runs (2 atoms): 4 s (196 k-points, spin-polarised) and 5 s (6×6×6 k-mesh) on 4 vCPUs (Intel Xeon).", "Our DFT code, r²SCAN+rVV10 relaxation, 2 runs (2 atoms): 7 s (7×7×7 k-mesh, 8 steps) and 7 s (9×9×9 k-mesh, 6 steps) on 4 vCPUs (Intel Xeon 6975P-C).", "Our DFT code, r²SCAN+rVV10 single point with band energies, 3 runs (2 atoms, 432 k-points): from 7 s (bands at 11 k-points) to 11 s (bands at 249 k-points) on 4 vCPUs, summing to 26 s.", "Our DFT code, r²SCAN+rVV10+SOC single point with band energies (2 atoms, 6×6×6 k-mesh, bands at 10 k-points): 8 s on 4 vCPUs (Intel Xeon Platinum 8259CL).", "The learned potential PET-OMat, first guess at the structure, which DFT may not use (2 atoms): 7 s on 4 vCPUs (AMD EPYC).", "Our DFT code, r²SCAN+rVV10 single point, 10 runs: from 6 s (2 atoms, 6×6×6 k-mesh, spin-polarised) to 35 s (2 atoms, 2,400 k-points) on 4 vCPUs, summing to 2.4 min.", "Our DFT code, r²SCAN+rVV10 single point, 5 runs (spin-polarised): from 6 s (8 atoms, 432 k-points, light settings) to 9.7 min (60 atoms, 80 k-points) on 16 vCPUs (AMD EPYC), summing to 10 min.", "Our DFT code, r²SCAN+rVV10 relaxation, 9 runs (spin-polarised): from 6 s (2 atoms, 17×17×17 k-mesh, 2 steps) to 11 min (60 atoms, 36 k-points, 7 steps) on 16 vCPUs (AMD EPYC), summing to 14 min.", "Our DFT code, r²SCAN+rVV10 relaxation, 2 runs (2 atoms, spin-polarised): 12 s (9×9×9 k-mesh, 2 steps) and 14 s (8×8×8 k-mesh, 6 steps) on 4 vCPUs (AMD EPYC).", "Our DFT code, r²SCAN+rVV10 single point with band energies, 2 runs (2 atoms, 17×17×17 k-mesh, spin-polarised): 13 s (bands at 145 k-points) and 16 s (bands at 5 k-points) on 4 vCPUs.", "The learned potential PET-OMat, relaxations of the shaken end members, with the choice of their supercell (60 atoms): 25 s on 4 vCPUs (AMD EPYC).", "icet and the learned potential PET-OMat, search for a special quasirandom structure, and its relaxation to start DFT from (60 atoms): 43 s on 4 vCPUs (AMD EPYC).", "Together these used 6.8 vCPU-hours.", "Of these, the runs added for a random alloy's supercell (methods run: r²SCAN+rVV10, a learned potential) used 6.8 vCPU-hours.", "A calculation may also rest on runs that weren't added for it.", "Its runs, timed or not, include those on its pure end members."]}}